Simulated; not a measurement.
{"formula": "CsPbI3", "space_group": "Pnma", "property": "relaxed structure and ground state", "method": {"name": "vdW-DF2", "program": "VASP 6.6.1", "in_general": "The crystal is relaxed with density functional theory in VASP, a plane-wave PAW code, using vdW-DF2, a nonlocal van der Waals functional, with spin. DFT starts from a learned potential's guess (PET-MAD or PET-OMat) where that lies near the starting structure, and from the starting structure too where the guess goes far. A few collinear magnetic orders are tried wherever a moment survives, and the relaxation keeps the starting symmetry unless such an order lowers it. All this is at 0 K, for perfectly ordered crystals, without zero-point energy, spin–orbit coupling or a Hubbard U. VASP gives the energies, forces and stresses, and our own optimiser moves the atoms and the cell, with the stress corrected for the finite cutoff.", "caveats": ["Spin–orbit coupling, which is left out, may narrow this gap. In our tests on 186 insulators with lead, pooled over methods from PBE and r²SCAN to hybrids and G₀W₀, it took 0.3 eV off the gap in the median, and up to 1.4.", "Two forms have this group. This is the yellow one, and the black perovskite is calculated apart."]}, "values": {"volume_Å3_per_atom": 49.6, "density_g_per_cm3": 4.83, "formation_energy_eV_per_atom": -1.141, "band_gap_eV": 2.34, "least_direct_gap_eV": 2.34, "magnetic_order": "none"}, "structure": {"cell": {"a": 10.84, "b": 4.996, "c": 18.319}, "sites": [["Cs", "4c", 0.0842, 0.25, 0.1725], ["Pb", "4c", 0.3356, 0.25, 0.9382], ["I", "4c", 0.1973, 0.25, 0.7847], ["I", "4c", 0.34, 0.25, 0.504], ["I", "4c", 0.4702, 0.25, 0.1136]], "relaxed_in": "vdW-DF2", "starting_structure": "a measured one from the Crystallography Open Database", "before_relaxation": {"space_group": "Pnma", "cell": {"a": 10.45, "b": 4.796, "c": 17.76}, "sites": [["Cs", "4c", 0.0843, 0.25, 0.1709], ["Pb", "4c", 0.3397, 0.25, 0.938], ["I", "4c", 0.2009, 0.25, 0.7872], ["I", "4c", 0.3367, 0.25, 0.5016], ["I", "4c", 0.4681, 0.25, 0.1145]]}}, "measured": ["Measured at 295 K: a = 10.450 Å, b = 4.796 Å and c = 17.760 Å (Straus et al., Journal of the American Chemical Society, 2019; COD 4127358). The relaxed volume is 11.5% larger. In the measured cell, the relaxed fractional coordinates put every atom within 0.06 Å of its measured place."], "notes_on_the_results": {"notes": ["Relaxed CsPbI₃: space group Pnma, 20 atoms in the primitive cell, 49.60 Å³ per atom, 4.83 g/cm³", "Neighbours: Cs has 9 I at 4.01 to 4.32 Å. Pb has 6 I at 3.19 to 3.53 Å [PbI₆ octahedron, uneven bonds, angles 85 to 96°]. I1 has 1 Pb at 3.19 Å and 4 Cs (2 at 4.01 and 2 at 4.02 Å). I2 has 2 Pb at 3.36 Å (96° apart) and 3 Cs (2 at 4.05 and 1 at 4.18 Å). I3 has 3 Pb (2 at 3.40 and 1 at 3.53 Å) and 2 Cs at 4.11 and 4.32 Å.", "Formation energy: −1.141 eV per atom, from bcc Cs (space group Im-3m), fcc Pb (space group Fm-3m) and solid I₂ (space group Cmce).", "Magnetism: no moments survive from a start with parallel spins.", "Band gap (vdW-DF2): 2.34 eV, direct, at a point near k = (0.43, 0, 0). The conduction bands are as low at the zone-boundary point k = (0.5, 0, 0.5), to within 0.01 eV. Spin–orbit coupling, which is left out, may narrow this gap. In our tests on 186 insulators with lead, pooled over methods from PBE and r²SCAN to hybrids and G₀W₀, it took 0.3 eV off the gap in the median, and up to 1.4. Here k is in the reciprocal axes of the conventional cell."]}, "run_times": {"this_calculation": ["VASP, vdW-DF2 single point (20 atoms, 6 k-points, spin-polarised, light settings): 6.7 min on 32 vCPUs (AMD EPYC).", "The learned potential PET-OMat, finite-difference Hessian to precondition DFT's relaxation, 2 runs (20 atoms): 11 to 13 s each on 4 vCPUs (AMD EPYC).", "VASP, vdW-DF2 relaxation, 2 runs (20 atoms): 6.6 min (6 k-points, 5 steps) and 27 min (30 k-points, 3 steps) on 32 vCPUs (AMD EPYC).", "VASP, vdW-DF2 single point with band energies (20 atoms, 12 k-points, bands at 71 k-points): 7.5 min on 32 vCPUs (AMD EPYC).", "Together these used 26 vCPU-hours."]}}